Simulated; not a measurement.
{"property": "core-level binding energies and their shifts (XPS)", "surface": "Mo(110), with half a layer of O in threefold hollows (2×1)", "species": "SiH2I2 (diiodosilane), after a reaction on the surface. It is split into SiH2 (bonded to the surface's O) and 2 × I (bonded to the surface's Mo). Within the adsorbate 2 I–Si bonds opened.", "structure_from": "r²SCAN+rVV10 in our DFT code relaxed it, after a search with a learned potential. That search was for the whole adsorbate and met this product on the way, so other products may lie lower, and the barrier to it wasn't calculated. In that functional it lies at -3.15 eV from the clean slab and the free adsorbate.", "series": ["Core levels of the products of the adsorption of the disubstituted silanes, SiH2X2, on Mo(110), with half a layer of O in threefold hollows (2×1), changing the group X", "Core levels of the products of the adsorption of SiH2I2 on metals with adsorbed O, changing the metal, with its usual cover of O", "Core levels of the products of the adsorption of SiH2I2 on the metals, nitrides and oxides that meet in selective deposition, changing the surface"], "slab": "The slab was cut from the bulk crystal, with 4 atomic layers. The lowest 2 are held at the bulk's places. Here its cell has 64 Mo, 8 O, Si, 2 H and 2 I in all, on 1.12 nm², which makes 0.89 of the added species per nm². The pattern of O is borrowed from W(110).", "definition": "A binding energy is the energy that takes one electron out of that atom's core shell, with the other electrons relaxed and the nuclei held, as in the main line of an X-ray photoelectron spectrum (XPS). It counts from the Fermi level. For a shift from a gas, the clean face's work function is added. A shift is this line less the other, so that a positive one is a higher binding energy. Its initial-state part is the change in the depth of the shell's Kohn–Sham level without a hole, and its final-state part is the rest, which is negative where the hole is better screened. Satellites, multiplets and vibrations are left out.", "method": "Plane-wave PAW DFT in VASP 6.6.1, in r²SCAN, RPBE and PBEsol, all on that one structure, with a cutoff of 450 eV, real-space projectors, Gaussian smearing of 0.15 eV, a Γ-centred 3×3 mesh, and the Coulomb kernel cut off across the vacuum. The PAW files are Mo_sv, O, Si_GW, H and I. Each energy is the difference of two self-consistent total energies, with and without the hole (ΔSCF). The hole is spherical and has no spin, and the rest of the core is frozen. The runs have no spin. The electron goes to the Fermi level. Our own classical correction, for a charge and its mirror image with the calculated dipole, takes out the repulsion of the hole's periodic images. Charges are Bader's, from critic2, and count the hole's own. They're only a rough guide to a shift, since a hole makes its atom's basin swell, and the border between two atoms of one element moves easily. So a species' gain of Bader electrons overstates what the hole draws from the slab, most of all where its atom is bonded to the surface. A bond here is a distance within about 0.4 Å of the sum of two covalent radii. For H that is 0.3 Å, so a line's fragment may be named without an H that bridges to the surface.", "scale": "The calculation gives only differences, so each functional is made to match one measured line of each element, which no shift depends on: Si 2p3/2 at 107.1 eV in SiH4 gas (our estimate from the 107.3 eV that Ozaki et al., 2016 give for Si 2p, which we take for the doublet's centre); I 3d5/2 at 627.56 eV in HI gas (as given by Beach, 1985); Mo 3d5/2 at 227.9 eV from the Fermi level in molybdenum (as given by the X-Ray Data Booklet); O 1s at 539.9 eV in H2O gas (as given by Ozaki et al., 2016).", "known_errors": "Our lab check was on faces of metals, clean and with atoms or small molecules. r²SCAN missed 19 measured shifts of the substrate's own top atoms by 0.07 eV on average, or 20% of their mean size (RPBE by 0.06 eV and PBEsol by 0.06 eV), and by 0.1 at most, and had the right sign in 15 of the 15 of 0.2 eV or more. It missed 34 binding energies by 0.20 eV on average, or 0.05% (RPBE by 0.26 eV and PBEsol by 0.27 eV), and by 0.7 at most. In a change of those from one species or surface to another it missed by 0.29 eV, or 23% of the changes' mean size. That met our own marks. It had no case like this one, with such a species on this sort of substrate, so these values' errors may be larger. On the molecules by which we chose the PAW files, r²SCAN's shifts differed on average from those of all-electron PySCF, whose whole core relaxes, by 0.18 eV for Si (7%; 6 molecules; 0.11 eV in the final-state part alone), 0.05 eV for I (1%; 3 molecules; 0.32 eV in the final-state part alone), 0.17 eV for Mo (3%; 4 molecules; 0.04 eV in the final-state part alone) and 0.03 eV for O (2%; 8 molecules; 0.05 eV in the final-state part alone). In tests on Al, Cu or Ru, a line moved by 0.02 eV on average and 0.07 at most with the holes twice as far apart, at the same coverage (6 holes, in PBEsol); by 0.01 eV on average and 0.02 at most with a finer k-mesh (6 holes, in PBEsol); by 0.04 eV on average and 0.14 at most with a cutoff of 600 eV and exact projectors (6 holes, in r²SCAN). At the top of a tall species the holes' distance moved one by 0.11 eV. No thicker slab of a metal was tested. No shift of a surface species from a free molecule was checked against measurements, and such a one also has the error of the face's vacuum level. The lines are for this coverage, and include the field of the species in the other cells. In three PBEsol tests outside metals, a quarter of the coverage moved a line by 0.14 to 0.37 eV, or 14 to 27% of the species' change to the vacuum level. A line also depends on its structure: bonds 0.02 Å shorter moved one molecule's Hf 4f by 0.22 eV.", "substrate": {"about": "Its own lines are of a hole in a supercell of 64 atoms of the bulk crystal, at the slab's calculated lattice. The scales' crystals have lattices of their own, so even a pure metal's line can differ a little from the one that sets its scale.", "binding_energy_eV": {"Mo 3d5/2": {"r²SCAN": 227.9, "RPBE": 227.9, "PBEsol": 227.9}}, "clean_face's_work_function_eV": {"r²SCAN": 5.09, "RPBE": 4.9, "PBEsol": 5.16}, "work_function_with_the_species_in_r²SCAN_eV": 4.43}, "lines": [{"line": "Si 2p3/2", "atom": "Si1", "which_is": "Si in SiH2, bonded to 2 H, and to 2 O of the surface", "atoms_like_it_with_itself": 1, "bond_lengths_ang": {"H": [1.47, 1.48], "surface O": [1.67, 1.67]}, "height_over_the_clean_face's_outermost_heavy_atom_ang": 1.4, "binding_energy_eV": {"r²SCAN": 101.89, "RPBE": 101.79, "PBEsol": 101.73}, "shifts": [{"from": "free SiH2I2's Si bonded to 2 H and 2 I", "eV": {"r²SCAN": -1.04, "RPBE": -1.15, "PBEsol": -1.08}, "initial-state_part_in_r²SCAN_eV": 0.53, "final-state_part_in_r²SCAN_eV": -1.57}], "in_r²SCAN": {"bader_charge_without_and_with_the_hole_e": [2.88, 2.47], "species'_gain_of_bader_electrons_with_the_hole": 0.78, "correction_for_the_hole's_images_already_included_eV": -0.01}}, {"line": "I 3d5/2", "atom": "I2", "which_is": "I, bonded to 3 Mo of the surface", "atoms_like_it_with_itself": 2, "bond_lengths_ang": {"surface Mo": [2.8, 2.9, 3.05]}, "height_over_the_clean_face's_outermost_heavy_atom_ang": 1.3, "binding_energy_eV": {"r²SCAN": 619.57, "RPBE": 619.67, "PBEsol": 619.68}, "shifts": [{"from": "free SiH2I2's I bonded to Si", "eV": {"r²SCAN": -1.97, "RPBE": -2.02, "PBEsol": -1.81}, "initial-state_part_in_r²SCAN_eV": 0.84, "final-state_part_in_r²SCAN_eV": -2.81}], "in_r²SCAN": {"bader_charge_without_and_with_the_hole_e": [-0.34, 0.04], "species'_gain_of_bader_electrons_with_the_hole": 0.66, "range_of_the_like_atoms'_initial-state_shifts_from_this_one_eV": [0.0, 0.13], "correction_for_the_hole's_images_already_included_eV": -0.01}}, {"line": "Mo 3d5/2", "atom": "Mo3", "which_is": "surface Mo bonded to 2 O and 10 Mo, and to I of the species", "atoms_like_it_with_itself": 2, "bond_lengths_ang": {"O": [2.04, 2.34], "Mo": "2.68 to 3.20", "species I": [2.86]}, "height_over_the_clean_face's_outermost_heavy_atom_ang": -1.0, "binding_energy_eV": {"r²SCAN": 228.24, "RPBE": 228.2, "PBEsol": 228.2}, "shifts": [{"from": "the substrate's own line", "eV": {"r²SCAN": 0.35, "RPBE": 0.3, "PBEsol": 0.31}, "initial-state_part_in_r²SCAN_eV": 0.51, "final-state_part_in_r²SCAN_eV": -0.16}], "in_r²SCAN": {"bader_charge_without_and_with_the_hole_e": [0.55, 0.12], "range_of_the_like_atoms'_initial-state_shifts_from_this_one_eV": [0.0, 0.07], "correction_for_the_hole's_images_already_included_eV": 0.0}}, {"line": "O 1s", "atom": "O4", "which_is": "surface O bonded to 3 Mo, and to Si of the species", "atoms_like_it_with_itself": 2, "bond_lengths_ang": {"Mo": [2.14, 2.21, 2.36], "species Si": [1.67]}, "height_over_the_clean_face's_outermost_heavy_atom_ang": 0.3, "binding_energy_eV": {"r²SCAN": 531.53, "RPBE": 531.5, "PBEsol": 531.7}, "in_r²SCAN": {"bader_charge_without_and_with_the_hole_e": [-1.44, -0.92], "correction_for_the_hole's_images_already_included_eV": 0.0}}, {"line": "Mo 3d5/2", "atom": "Mo5", "which_is": "surface Mo bonded to O and 10 Mo, and to I of the species", "atoms_like_it_with_itself": 4, "bond_lengths_ang": {"O": [2.07], "Mo": "2.59 to 3.25", "species I": [2.97]}, "height_over_the_clean_face's_outermost_heavy_atom_ang": -1.1, "binding_energy_eV": {"r²SCAN": 228.08, "RPBE": 228.04, "PBEsol": 228.04}, "shifts": [{"from": "the substrate's own line", "eV": {"r²SCAN": 0.19, "RPBE": 0.14, "PBEsol": 0.14}, "initial-state_part_in_r²SCAN_eV": 0.33, "final-state_part_in_r²SCAN_eV": -0.14}], "in_r²SCAN": {"bader_charge_without_and_with_the_hole_e": [0.45, 0.0], "range_of_the_like_atoms'_initial-state_shifts_from_this_one_eV": [-0.02, 0.05], "correction_for_the_hole's_images_already_included_eV": 0.0}}], "agreement_of_the_functionals": {"shifts_whose_sign_they_agree_on": 4, "shifts_whose_sign_they_disagree_on": 0, "their_mean_span": "0.10 eV, or 12% of the shifts' mean size"}, "clean_face's_top_atoms'_binding_energies_in_r²SCAN_eV": ["O bonded to 3 Mo, 0.0 Å deep: 530.12", "Mo bonded to 2 O and 10 Mo, 1.1 Å deep: 228.29", "Mo bonded to O and 10 Mo, 1.2 Å deep: 228.05", "Mo bonded to 14 Mo, 3.4 Å deep: 228.01"], "structure": {"about": "In Å, with z along the outward normal. The atoms with lines are numbered, and the rest of the species and the slab's nearest atoms follow.", "cell_ang": [[10.891, 0.0, 0.0], [-3.63, 10.268, 0.0], [0.0, 0.0, 21.0]], "atoms": ["Si1 0.00 0.00 0.00", "I2 3.60 -1.23 -0.06", "Mo3 0.29 3.08 -2.42", "O4 0.53 -1.16 -1.08", "Mo5 1.97 5.78 -2.48", "H -1.26 -0.42 0.64", "H 1.06 0.36 0.96", "I 1.68 4.03 -0.10", "O -0.26 1.25 -1.08", "O -1.20 4.03 -1.39", "O 3.52 6.60 -1.37", "Mo -0.74 -1.93 -2.61", "Mo 2.09 -2.00 -2.40", "Mo 1.17 0.55 -2.58", "Mo 4.77 -2.04 -2.47", "Mo -0.67 5.67 -2.50", "Mo 2.97 3.10 -2.44", "Mo 1.20 4.39 -4.70", "Mo 3.01 6.97 -4.71", "O -2.07 6.57 -1.35", "Mo -0.63 1.82 -4.75", "Mo -2.53 3.19 -2.60", "Mo 4.86 5.61 -2.52", "O 2.68 9.13 -1.40", "Mo 3.78 0.65 -2.46", "Mo 0.27 6.97 -4.72", "O 4.48 4.00 -1.36", "Mo -1.64 0.65 -2.65", "Mo 3.99 8.18 -2.54", "Mo 2.09 1.84 -4.73", "Mo -1.52 4.39 -4.71", "Mo 3.91 4.39 -4.68"]}, "run_times": ["the ground state of a slab in VASP, in PBEsol and then RPBE and then r²SCAN (77 atoms): 1,980 s on 16 vCPUs (AMD EPYC).", "a core hole of a slab in VASP, in PBEsol and then RPBE and then r²SCAN, 5 runs (77 atoms): 1,992 to 5,270 s each on 16 vCPUs (AMD EPYC)."]}